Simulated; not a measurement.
{"property": "formation energy and charge levels of a defect in a 2D semiconductor or insulator", "host": "monolayer MoSSe (Janus 2H)", "formula": "MoSSe", "defect": "an interstitial of H inside the layer", "symbol": "H_i", "series": ["Interstitials in monolayer MoSSe, with what is put in changing", "Monolayers with H as an interstitial, with the host changing"], "method": "Plane-wave PAW DFT in our DFT code, on a free-standing monolayer that repeats only in its plane, with no symmetry and no vibrations. r²SCAN+rVV10 made 65 rough relaxations in a cell of 48 sites at one k-point, from different sites, remade bonds, random moves and net spins, and from the lowest neutral shapes among 120 relaxations in a learned potential. The search had no starts from the learned potential PET-MAD. In 3,051 other cases its starts gave a neutral form over 0.1 eV (4% of a typical gap) below the other first starts' in 1.0%, and such a form of another defect in 2.4%. That test covered only neutral states. r²SCAN+rVV10 relaxed the lowest few at each charge in the main cell of 108 sites at Γ, and HSE06, which has no dispersion here, relaxed the lowest few of those, and each charge's shape at the next. r²SCAN+rVV10 also tried HSE06's lowest. rev-vdW-DF2 relaxed only r²SCAN+rVV10's lowest, or failing that HSE06's. Each of these three functionals has its own lattice, which is held. Forces were brought under 0.025 eV/Å. The charges from −2 to +2 were tried. The screened hybrid is a single point on HSE06's structure. It is r²SCAN with a share of exact exchange that follows the sheet's calculated screening, from 6% at short range to 100% at long range. Spin–orbit coupling is only in the values that name it, which are single points with any moment along the normal. Each listed charge's lowest state in the main cell was tested by our DFT code's search for lower electronic states. A charged cell is corrected to a lone defect by our own form of the dielectric-slab correction (after Komsa and others, Phys. Rev. X 4, 031044), with r²SCAN+rVV10's static polarisabilities and the far atoms' potentials.", "lab_check_and_known_error": "This kind missed its lab check for levels, sites and ionisation energies, and passed it for the type of doping. The levels were measured by tunnelling in Mo and W dichalcogenides on substrates, while these sheets are free, and are themselves uncertain by 0.1 to 0.35 eV. With spin–orbit shifts added, HSE06's one-electron levels missed 21 measured depths by 0.30 eV on average (14% of the gap, against a mark of 10%), mostly by being shallower, and ordered 87% of clearly different pairs rightly. Its charge transition levels missed 12 by 0.29 eV (15%), the screened hybrid's by 0.27 (14%), and both ordered only 55% rightly. HSE06 had the measured type of doping in 24 of 26 cases, and the site, shape or spin in 10 of 14, some of them measured on thicker crystals, and two hosts' ionisation energies missed by 3% on average. Before doubtful measurements were set aside those were 25 of 29, 10 of 15 and, for three hosts, 6%. No formation energy was checked against a measurement. In r²SCAN+rVV10, and mostly in Mo and W dichalcogenides, a cell about twice as large moved formation energies and levels by 0.02 eV on average (under 1% of the mean energy or gap), though a shallow carrier's can move by 0.2. In that functional VASP repeated 49 formation energies to 0.02 eV on average (0.7% of their mean size), and 99 levels to under 0.01 eV (0.3% of the gap). In 59 cases from across this kind, a search with three times the starts found an HSE06 state that was over 0.1 eV lower (4% of a typical gap) at 10 of 195 charges, by up to 0.85 eV, though at none in a Mo or W dichalcogenide.", "definitions": "A defect counts as named while its guests stay near their sites and no other atom leaves its own by most of a bond. Other defects of the same atoms, such as swaps, weren't searched in full. Charge transition levels are thermodynamic, between the lowest shapes and spins found at each charge, and include the weakly screened energy of charging a sheet in vacuum. Of the band gaps, only the screened hybrid's and G₀W₀'s have that energy too, so a level just beyond another method's edge (a negative depth) can be inside a free sheet's gap. The screened hybrid's depths can be a few tenths of an eV too large, as its gap is mostly wider than G₀W₀'s and lacks spin–orbit coupling. A substrate or a dielectric would narrow the gap, and make donors and acceptors shallower. A carrier spreads over the cell if its mean weight on the outer half of the atoms is over 60% of that on all. A charge that is only such a carrier isn't counted, and a method that doesn't hold a charge has no value for its levels. A defect that is positive at mid-gap acts as a donor, and one that is negative as an acceptor, while a neutral one may still be a deep trap. There two charges are given where a level lies within 0.1 eV, and a neutral defect's spread carrier counts as given up. The screening length is 2π times the in-plane polarisability. One-electron levels are Kohn–Sham eigenvalues above that method's valence band, aligned by the far atoms with no charge correction. They're among the ten bands on either side of the last filled one, less those that spread over the cell. Without spin or spin–orbit coupling each holds two electrons. HSE06's solid reservoirs have r²SCAN+rVV10's cells, which are scaled to its own minimum unless they hold layers, chains or molecules. In a limit that is rich in one of the host's elements, the monolayer sets the other's, and no further compound is considered. A method in which the monolayer is unstable against its elements has no such limits. Heights count from the bent sheet, and nearest atoms are in Å from the defect's middle, with z along the normal. Moments are Hirshfeld's. A small v is a vacancy.", "notes": ["At the charge +2, r²SCAN+rVV10 didn't hold a further hole at the defect.", "At the charge -2, HSE06 didn't hold a further electron at the defect.", "In the screened hybrid the charge -1 is stable over less than 0.15 eV, which is within the method's error."], "host_values": {"vacuum": "Energies count from the mean of the two faces' vacuum levels. In HSE06 that of the S face, at positive z, lies 0.78 eV above the Se face's.", "lattice_constants_Å": {"HSE06": [3.215], "r²SCAN+rVV10": [3.237], "rev-vdW-DF2": [3.236]}, "bonds_in_HSE06_Å": {"Mo–S": [2.4], "Mo–Se": [2.5]}, "band_gap_eV": {"HSE06": 2.1, "screened hybrid": 2.59, "r²SCAN+rVV10": 1.67, "rev-vdW-DF2": 1.61, "r²SCAN+rVV10 with spin–orbit coupling": 1.6, "G₀W₀ from r²SCAN, on HSE06's structure": 2.33}, "valence_band_from_the_vacuum_eV": {"HSE06": -6.07, "screened hybrid": -6.33, "r²SCAN+rVV10": -5.88, "rev-vdW-DF2": -5.86, "r²SCAN+rVV10 with spin–orbit coupling": -5.82}, "static_screening_length_in_r²SCAN+rVV10_Å": 46.3, "formation_energy_eV_per_formula_unit": {"HSE06": -2.58, "r²SCAN+rVV10": -2.38, "rev-vdW-DF2": -2.23}}, "formation_energy_when_neutral_eV": {"from H₂ gas": {"HSE06": 1.54, "r²SCAN+rVV10": 1.48, "rev-vdW-DF2": 1.47}}, "energy_released_as_the_free_neutral_atom_joins_the_sheet_eV": {"HSE06": 0.73, "r²SCAN+rVV10": 0.85, "rev-vdW-DF2": 0.96}, "charge_with_the_Fermi_level_at_mid_gap": {"HSE06": "+1", "screened hybrid": "+1", "r²SCAN+rVV10": "+1", "rev-vdW-DF2": "+1"}, "charges_stable_within_the_gap": {"HSE06": [1, 0], "screened hybrid": [1, 0, -1]}, "charge_transition_levels": [{"transition": "(+1/0)", "from_the_vacuum_eV": {"HSE06": -4.7, "screened hybrid": -4.69, "r²SCAN+rVV10": -4.74, "rev-vdW-DF2": -4.75, "r²SCAN+rVV10 with spin–orbit coupling": -4.73}, "above_the_valence_band_eV": {"HSE06": 1.37, "screened hybrid": 1.65, "r²SCAN+rVV10": 1.14, "rev-vdW-DF2": 1.11, "r²SCAN+rVV10 with spin–orbit coupling": 1.08}, "below_the_conduction_band_eV": {"HSE06": 0.74, "screened hybrid": 0.95, "r²SCAN+rVV10": 0.52, "rev-vdW-DF2": 0.5, "r²SCAN+rVV10 with spin–orbit coupling": 0.52}}, {"transition": "(0/-1)", "from_the_vacuum_eV": {"HSE06": -3.88, "screened hybrid": -3.88, "r²SCAN+rVV10": -3.98, "rev-vdW-DF2": -4.01, "r²SCAN+rVV10 with spin–orbit coupling": -3.99}, "above_the_valence_band_eV": {"HSE06": 2.18, "screened hybrid": 2.45, "r²SCAN+rVV10": 1.9, "rev-vdW-DF2": 1.85, "r²SCAN+rVV10 with spin–orbit coupling": 1.83}, "below_the_conduction_band_eV": {"HSE06": -0.08, "screened hybrid": 0.14, "r²SCAN+rVV10": -0.23, "rev-vdW-DF2": -0.23, "r²SCAN+rVV10 with spin–orbit coupling": -0.23}}], "agreement_of_the_methods": "HSE06, r²SCAN+rVV10 and rev-vdW-DF2 agree on the sign of the formation energy from the elements, and span 0.07 eV, or 5% of the largest. HSE06, screened hybrid, r²SCAN+rVV10 and rev-vdW-DF2 agree on its charge at mid-gap. From the vacuum, the 4 functionals' (+1/0) levels span 0.06 eV, or 3% of HSE06's gap. From the vacuum, the 4 functionals' (0/-1) levels span 0.13 eV, or 6% of HSE06's gap.", "states": [{"charge": 1, "method": "HSE06", "net_spin_μB": 0, "structure": "One H lies 0.05 Å from the sheet's middle plane, in a hollow, with 3 Mo at 1.87 Å.", "Bader_charges_e": ["H -0.32"], "one_electron_levels_in_the_gap_eV": {"HSE06": [], "r²SCAN+rVV10 with spin–orbit coupling": ["1.48 (×4): empty"]}, "charge_correction_eV": 0.74, "nearest_atoms": ["H 0.00 0.00 0.06", "Mo 1.62 -0.93 0.10", "Mo 0.00 1.87 0.10", "Mo -1.62 -0.93 0.10", "S 0.00 -1.90 1.63", "S -1.64 0.95 1.63", "S 1.64 0.95 1.63", "Se 0.00 -1.89 -1.60", "Se -1.63 0.94 -1.60", "Se 1.63 0.94 -1.60", "Mo -3.23 1.87 0.09", "Mo 3.23 1.87 0.09", "Mo 0.00 -3.73 0.09"]}, {"charge": 0, "method": "HSE06", "net_spin_μB": 1, "structure": "One H lies 0.06 Å from the sheet's middle plane, bridging two atoms, with 3 Mo at 1.83 (×2) and 2.13 Å.", "largest_moments_μB": ["Mo 0.72", "Mo 0.08", "Mo 0.08"], "Bader_charges_e": ["H -0.27"], "one_electron_levels_in_the_gap_eV": {"HSE06": ["1.04: up, filled, 61% on Mo, 17% on Se, 14% on S, 7% on H"], "r²SCAN+rVV10 with spin–orbit coupling": ["1.24: filled"]}, "nearest_atoms": ["H 0.00 0.00 0.08", "Mo 1.60 -0.89 0.10", "Mo -1.60 -0.89 0.10", "Mo 0.00 2.13 0.12", "S 0.00 -1.85 1.64", "S 1.60 1.03 1.61", "S -1.60 1.03 1.61", "Se 0.00 -1.83 -1.61", "Se 1.59 1.03 -1.57", "Se -1.59 1.03 -1.57", "Mo 0.00 -3.67 0.09", "Mo 3.21 1.97 0.10", "Mo -3.21 1.97 0.10"]}, {"charge": -1, "method": "HSE06", "net_spin_μB": 2, "structure": "One H lies 0.08 Å from the sheet's middle plane, with 3 Mo at 1.75 and 2.11 (×2) Å.", "largest_moments_μB": ["Mo 0.69", "Mo 0.69", "Mo 0.34", "Mo 0.11", "Mo -0.05", "Mo -0.05"], "Bader_charges_e": ["H -0.20"], "one_electron_levels_in_the_gap_eV": {"HSE06": ["1.25 (×2): up, filled, 63% on Mo, 16% on Se, 14% on S, 8% on H", "0.02: down, filled, 57% on Mo, 32% on S, 10% on Se"], "r²SCAN+rVV10 with spin–orbit coupling": ["1.36: filled", "1.41: filled"]}, "charge_correction_eV": 0.74, "nearest_atoms": ["H 0.00 0.00 0.09", "Mo 1.52 -0.88 0.11", "Mo -0.16 2.10 0.12", "Mo -1.90 -0.91 0.12", "S 1.46 1.05 1.62", "S -0.18 -1.79 1.62", "Se 1.44 1.04 -1.58", "Se -0.18 -1.77 -1.58", "S -1.77 1.02 1.60", "Se -1.76 1.01 -1.56", "Mo 3.06 1.97 0.10", "Mo -0.18 -3.64 0.10"], "next_states_found": [{"higher_by_eV": {"HSE06": 0.05}, "net_spin_μB": 0, "structure": "One H lies 0.09 Å from the sheet's middle plane, with 3 Mo at 1.67 and 2.18 (×2) Å. Its moments are opposed (a broken-symmetry state), so this isn't a true gap between multiplets."}, {"higher_by_eV": {"HSE06": 0.21}, "net_spin_μB": 0, "structure": "One H lies 0.10 Å from the sheet's middle plane, with 3 Mo at 1.64 and 2.21 (×2) Å."}]}], "run_times": ["r²SCAN+rVV10 single point in our DFT code (48 atoms): 18 s on 4 vCPUs (AMD EPYC).", "r²SCAN+rVV10 rough relaxations of the search, up to eight in turn, in our DFT code, 16 runs (49 atoms): 37 to 3,287 s each on 4 vCPUs (AMD EPYC 9755).", "relaxations with a learned potential, and not DFT (49 atoms): 6 s on one shared H100.", "r²SCAN+rVV10 single point in our DFT code, 5 runs (108 to 109 atoms): 34 to 198 s each on 16 vCPUs (AMD EPYC, AMD EPYC 9755).", "r²SCAN+rVV10 relaxation in our DFT code, 8 runs (109 atoms): 109 to 505 s each on 16 vCPUs (AMD EPYC 9755, Intel Xeon 6975P-C).", "HSE06 single point in our DFT code (108 atoms): 14 s on one H200.", "HSE06 relaxation in our DFT code, 9 runs (109 atoms): 13 to 58 s each on one H100.", "HSE06 search for a lower electronic state in our DFT code, 4 runs (109 atoms): 52 to 112 s each on one H100.", "r²SCAN+rVV10 search for a lower electronic state in our DFT code, 4 runs (109 atoms): 500 to 2,443 s each on 16 vCPUs (AMD EPYC 9755).", "screened hybrid single point in our DFT code (108 atoms): 28 s on one H200.", "screened hybrid single point with a search for a lower electronic state in our DFT code, 3 runs (109 atoms): 45 to 120 s each on one H100.", "rev-vdW-DF2 single point in our DFT code (108 atoms): 40 s on 16 vCPUs (AMD EPYC).", "rev-vdW-DF2 relaxation with a search for a lower electronic state in our DFT code, 3 runs (109 atoms): 123 to 570 s each on 16 vCPUs (AMD EPYC 9755).", "r²SCAN+rVV10 spin–orbit single point in our DFT code (108 atoms): 14 s on one H200.", "r²SCAN+rVV10 spin–orbit single point with a search for a lower electronic state in our DFT code, 3 runs (109 atoms): 25 to 46 s each on one H100."]}